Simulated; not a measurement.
{"formula": "BiTiO3Cl", "space_group": "C2/m", "property": "orbital make-up of the electronic states", "method": {"name": "r²SCAN+rVV10, with Löwdin's projections of the states", "program": "our DFT code", "known_error": "In our tests on 61 crystals, our DFT code and VASP agreed within 0.05 eV on a centre and 1 point on a share nine times in ten, but another choice of orbitals often changes a share by 10 to 60% of itself, and typically moves a centre by 0.1 eV, or by 0.3 for an early metal's d and 0.7 for a metal's p."}, "notes": ["Our DFT code projects the states on free atoms' orbitals, made orthogonal by Löwdin's method, and our own script averages over energy, so counts and shares are approximate.", "A shell's centre is the mean energy of the middle 80% of its filled states, over all its element's atoms, and its marks are the means around their 10% and 90% points. Its count includes its share of the bonds, so a formally empty shell has one too.", "What a shell has below the lowest energy that is counted, as in the 2s bands of N, O and F, is left out, so its count can be short.", "Energies are from the valence-band top, and states are counted down to −12 eV, or −17 for Bi 6s. A shell may have gaps between its marks, so its centre is a mean and needn't be a level. Weight in a distant band can pull a mark far out, and the centre too.", "The shares of the highest filled and the lowest empty state are means over any states that are degenerate with them. Those within 0.3 eV can differ, since a flatter band nearby can outweigh that state.", "The rest of the states lies in shells that aren't named, such as most elements' outer s, or in no orbital, as between the atoms. Most metals' empty p shells aren't projected on, so their neighbours' counts and shares take in part of that weight.", "These states are calculated without spin–orbit coupling, which would split Bi 6p.", "The remaining notes are on the crystal's structure and ground state.", "Without spin–orbit coupling, a wide gap in r²SCAN+rVV10 of an oxide of Bi is typically within about 10% of the measured edge of absorption.", "With spin–orbit coupling a gap in r²SCAN+rVV10 is usually too narrow, so it needn't be nearer the real one than the gap without."], "values": {"filled_shells": {"Bi 6s": {"electrons_per_atom": 1.8, "centre_eV": -7.96, "lower_mark_eV": -9.7, "upper_mark_eV": -0.6}, "Bi 6p": {"electrons_per_atom": 1.3, "centre_eV": -3.57, "lower_mark_eV": -4.7, "upper_mark_eV": -1.5}, "Ti 3d": {"electrons_per_atom": 1.9, "centre_eV": -3.4, "lower_mark_eV": -4.7, "upper_mark_eV": -1.4}, "O 2p": {"electrons_per_atom": 4.9, "centre_eV": -2.59, "lower_mark_eV": -4.6, "upper_mark_eV": -0.8}, "Cl 3p": {"electrons_per_atom": 5.5, "centre_eV": -1.75, "lower_mark_eV": -3.6, "upper_mark_eV": -0.6}}, "shares_within_0.3_eV_of_the_valence_band_top_percent": {"O 2p": 49, "Cl 3p": 31, "Bi 6s": 13, "Bi 6p": 4, "Ti 3d": 2, "the rest": 2}, "shares_within_0.3_eV_of_the_conduction_band_bottom_percent": {"Ti 3d": 86, "O 2p": 6, "Bi 6p": 6, "Cl 3p": 1, "the rest": 1}, "shares_of_the_highest_filled_state_percent": {"O 2p": 52, "Cl 3p": 28, "Bi 6s": 13, "Bi 6p": 4, "Ti 3d": 1, "the rest": 2}, "shares_of_the_lowest_empty_state_percent": {"Ti 3d": 89, "Bi 6p": 7, "O 2p": 3}}, "structure": {"cell": {"a": 9.602, "b": 3.854, "c": 10.802, "beta": 108.16}, "sites": [["Bi", "4i", 0.2302, 0, 0.2091], ["Ti", "4i", 0.3769, 0, 0.5621], ["O", "4i", 0.164, 0, 0.4441], ["O", "4i", 0.3355, 0, 0.7208], ["O", "4i", 0.4181, 0, 0.3848], ["Cl", "4i", 0.1004, 0, 0.8907]], "relaxed_in": "r²SCAN+rVV10", "starting_structure": "a calculated one, made by putting other elements into a structure from the Materials Project or the Crystallography Open Database and relaxing it with the learned potential PET-OMat"}, "ground_state": {"method": "r²SCAN+rVV10", "program": "our DFT code", "energy_above_hull_meV_per_atom": 38, "magnetic_order": "none"}, "run_times": {"this_property": ["Our DFT code, r²SCAN+rVV10 single point with density of states (12 atoms, 7×7×7 k-mesh, 16×16×16 k-mesh for the density of states): 85 s on 16 vCPUs (Intel Xeon)."]}}